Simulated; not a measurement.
{"formula": "SrCu(OH)4·H2O", "space_group": "P2/c", "property": "band gap", "method": {"name": "HSE06, without phonons or spin–orbit coupling", "program": "dft", "known_error": "In our tests on nine magnetic oxides of copper, HSE06's gap was always wider than the measured one, by 1.4 eV on average."}, "notes": ["Whether the gap is direct is judged in the zone of the magnetic cell, which is twice as large as the crystal's primitive cell and folds its bands.", "Excitations within a partly filled d shell can absorb light far below this gap.", "The remaining notes are on the crystal's structure and ground state.", "r²SCAN can choose the wrong magnetic order, or give one to a crystal that really has none."], "structure": {"cell": {"a": 5.37, "b": 6.215, "c": 7.922, "beta": 107.97}, "sites": [["Sr", "2e", 0, 0.4514, 0.25], ["Cu", "2a", 0, 0, 0], ["O", "2f", 0.5, 0.6148, 0.25], ["O", "4g", 0.154, 0.2791, 0.0031], ["O", "4g", 0.2818, 0.1539, 0.4445], ["H", "4g", 0.3418, 0.2678, 0.0313], ["H", "4g", 0.3703, 0.0477, 0.3952], ["H", "4g", 0.4329, 0.2905, 0.646]], "relaxed_in": "r²SCAN", "starting_structure": "a calculated one from the Materials Project"}, "values": {"band_gap_eV": 4.31, "gap_type": "direct", "least_direct_gap_eV": 4.31, "sizes_of_the_largest_moments_within_atomic_spheres_μB": {"Cu": 0.73}}, "ground_state": {"method": "r²SCAN", "program": "dft", "energy_above_hull_meV_per_atom": 8, "band_gap_eV": 1.93, "magnetic_order": "antiferromagnetic"}, "run_times": {"this_property": ["HSE06 single point with band energies (52 atoms, 18 k-points, bands at 6 k-points, spin-polarised): 89 s on 16 vCPUs (AMD EPYC)."]}}